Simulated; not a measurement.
{"formula": "CuAu2F8", "space_group": "P-1", "property": "refractive index and optical absorption", "method": {"name": "r²SCAN+rVV10 by independent particles, moved to HSE06's gap, without excitons, local fields, phonons or spin–orbit coupling", "program": "dft", "known_error": "We have no test on magnets, and in our tests on 54 other crystals with direct gaps over 1.2 eV, it missed the refractive index measured below the gap by 3% on average."}, "notes": ["The onsets share the error of HSE06's gap. In our tests on 44 magnetic insulators of 3d metals, HSE06 missed the measured gap, mostly an edge of absorption, by 0.7 eV on average, and was usually too wide.", "Coordinates of k are in the reciprocal axes of the conventional cell.", "The remaining notes are on the crystal's structure and ground state.", "Without a U, the gap in r²SCAN+rVV10 of a compound with moments on an open d shell can be several times too narrow.", "r²SCAN+rVV10 can choose the wrong magnetic order, or give one to a crystal that really has none."], "caution": "Some of these results are doubtful; see the notes after them.", "structure": {"cell": {"a": 5.362, "b": 5.16, "c": 5.606, "alpha": 84.06, "beta": 71.53, "gamma": 81.27}, "sites": [["Cu", "1a", 0, 0, 0], ["Au", "2i", 0.3525, 0.2544, 0.3249], ["F", "2i", 0.0626, 0.2495, 0.6335], ["F", "2i", 0.1114, 0.2735, 0.1198], ["F", "2i", 0.341, 0.7752, 0.981], ["F", "2i", 0.4089, 0.7532, 0.4833]], "relaxed_in": "r²SCAN+rVV10", "starting_structure": "a calculated one from the Alexandria database"}, "values": {"refractive_index_at_long_wavelengths": 1.76, "electronic_permittivity": 3.09, "refractive_index_at_589_nm": 1.79, "refractive_index_at_589_nm_by_polarisation": {"nearly perpendicular to the ac plane": 1.59, "at 32° from c": 1.88, "at 51° from a": 1.9}, "birefringence_at_long_wavelengths": 0.275, "birefringence_at_589_nm": 0.306, "abbe_number": 27, "onset_of_direct_absorption_at_1_per_μm_eV": 3.66, "onset_above_band_gap_eV": 0.08, "onset_of_direct_absorption_at_10_per_μm_eV": 4.57, "direct_absorption_at_589_nm_per_μm": 0, "efficiency_of_an_ideal_solar_cell_0.5_μm_thick_by_direct_absorption_percent": 0.7}, "ground_state": {"method": "r²SCAN+rVV10", "program": "dft", "energy_above_hull_meV_per_atom": 15, "magnetic_order": "ferromagnetic", "kind_of_order_is_decided_in_this_method": false}, "notes_on_the_results": {"notes": ["Every transition is moved up by 2.58 eV, which makes the least direct gap 3.65 eV, as in HSE06. The band gap in HSE06 is 3.58 eV, and without a phonon or the flip of a spin nothing is absorbed between the two.", "The transition across r²SCAN+rVV10's least direct gap, at a point near k = (0.18, 0.37, 0.2), is forbidden or nearly so: its Kane energy 2|p|²/m is under 0.01 eV. No transition at that point up to 3.0 eV higher has a mean Kane energy of 1 eV.", "Some polarisation reaches 1 per μm at 3.65 eV, and at 4.33 eV all of them do, a spread of 0.68 eV. The first polarisation lies at 53° from a and the last at 16° from b, 80° apart. In between, the strongest absorption falls back to 1.6 per μm, at 4.19 eV.", "Up to 11 eV, the mean ε₂, smoothed by 0.1 eV, has peaks of 0.39 at 3.8 eV, 1.8 at 7.0 eV and 4.2 at 8.8 eV.", "The shift exceeds the gap that it corrects, so the strength of the absorption near the edge is uncertain. Where that absorption is strong, the index is uncertain too, even at long wavelengths. In a magnet one shift for all transitions is crude, and those within an ion's own shell, which colour many such crystals, are missing. Local fields would lower the index and the absorption most for light polarised perpendicular to its layers. In our tests on four layered semiconductors, that index less the one within the layers was 0.2 to 0.6 too high, so a large birefringence may be half the real one, and a small one many times too small or of the wrong sign. If p, d or f levels of Au form a band edge, spin–orbit coupling mixes them, which can brighten a weak or forbidden transition, though not one that parity forbids, and can shrink the spread between polarisations.", "The remaining notes are on the crystal's structure and ground state.", "The crystal lies 15 meV per atom above another structure of this formula, one built by analogy with a form of AgAu₂F₈, in space group P2_1/c.", "The magnetic order is undecided, since the lowest states are too close to rank with confidence.", "The gap depends on the order: in r²SCAN+rVV10 and on the same k-points, another state, with opposed spins and no net moment, has a gap that is 0.07 eV wider."]}, "run_times": {"this_property": ["HSE06 single point with band energies (11 atoms, 48 k-points, bands at 7 k-points, spin-polarised): 33 s on 16 vCPUs (AMD EPYC).", "r²SCAN+rVV10 single point with independent-particle optics (11 atoms, 280 k-points, 140-point k-mesh for the optics, 90 bands, k·p interpolation between the k-points, spin-polarised): 35 s on 16 vCPUs (AMD EPYC).", "r²SCAN+rVV10 single point with independent-particle optics (11 atoms, 280 k-points, 1 k-point for the optics, 15 empty bands, spin-polarised): 57 s on 16 vCPUs (AMD EPYC).", "Together these used 33 vCPU-minutes."]}}